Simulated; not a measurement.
{"formula": "Sr2YbMoO6", "space_group": "P2_1/c", "property": "effective masses", "method": {"name": "r²SCAN+U without spin–orbit coupling or phonons, as the bare bands' conductivity masses, averaged over each edge's carriers at 300 K", "program": "The DFT code and BoltzTraP2 26.3.1"}, "notes": ["A carrier's mass is the harmonic mean over directions.", "The distance to the next band is the least at one k-point, among the states within 0.1 eV of the edge.", "A density-of-states mass is that of one band with both spins which would hold as many carriers.", "Spin–orbit coupling on its heavy atoms can change the masses markedly.", "The moments are held in their order, which a real crystal may have lost at 300 K. Another order, even of nearly the same energy, can halve or double a heavy mass.", "These masses can depend strongly on the U, and with the same U two codes differed by a quarter in one of our tests. Real carriers in such a crystal may hop as small polarons, which are left out.", "Coordinates of k are in the reciprocal axes of the conventional cell.", "The remaining notes are on the crystal's structure and ground state.", "r²SCAN binds trivalent Yb too weakly, by about 0.6 eV for each Yb atom beyond its usual error, and divalent YbCl₂ by 0.4, in our tests against measurement. It also puts Yb's filled 4f levels too high, which narrows the gap of a compound of divalent Yb or closes it.", "Beside the open 4f shell of trivalent Ce, Eu or Yb, the gap in r²SCAN+U usually opens at the 4f levels, and was 4 to 8 times too narrow in our tests on five oxides.", "r²SCAN+U can choose the wrong magnetic order, or give one to a crystal that really has none."], "caution": "Some of these results are doubtful; see the notes after them.", "structure": {"cell": {"a": 5.761, "b": 5.788, "c": 9.974, "beta": 124.74}, "sites": [["Sr", "4e", 0.2569, 0.0343, 0.752], ["Yb", "2a", 0, 0, 0], ["Mo", "2d", 0.5, 0, 0.5], ["O", "4e", 0.1894, 0.0174, 0.2632], ["O", "4e", 0.2681, 0.694, 0.0354], ["O", "4e", 0.3421, 0.2229, 0.0401]], "relaxed_in": "r²SCAN+U (U = 2.7 eV on Mo)", "starting_structure": "a calculated one from the Open Quantum Materials Database"}, "values": {"electron_mass_mₑ": 11, "electron_masses_by_direction_mₑ": {"at 8° from the normal to the bc plane": 9.0, "along b": 12, "at 8° from c": 12}, "electron_density_of_states_mass_mₑ": 12, "effective_density_of_conduction_states_at_300_K_per_cm3": 1e+21, "conduction_bottom_at": "zone-boundary point k = (0.5, 0, 0)", "distance_to_the_next_conduction_band_of_its_spin_eV": 0.0, "distance_to_the_conduction_bottom_of_the_other_spin_eV": 1.06, "hole_mass_mₑ": 4.3, "hole_masses_by_direction_mₑ": {"at 16° from the normal to the ab plane": 2.7, "along b": 4.2, "at 16° from a": 12}, "hole_density_of_states_mass_mₑ": 3.5, "effective_density_of_valence_states_at_300_K_per_cm3": 1.7e+20, "valence_top_at": "zone-boundary point k = (0.5, 0, 0)", "distance_to_the_next_valence_band_of_its_spin_eV": 0.0, "distance_to_the_valence_top_of_the_other_spin_eV": 1.38}, "ground_state": {"method": "r²SCAN+U", "program": "dft", "energy_above_hull_meV_per_atom": 0, "magnetic_order": "ferrimagnetic"}, "notes_on_the_results": {"notes": ["HSE06 puts the conduction bottom at Γ, so the electrons' masses may differ from these.", "The gap of these bands, 0.24 eV, is well under HSE06's, 1.23, but HSE06 can overstate the gaps of such compounds, so either may be the nearer.", "The real crystal may be a metal, without these band edges.", "The remaining notes are on the crystal's structure and ground state.", "A further run with spin–orbit coupling ended with markedly other moments than the ground state's, which may or may not be the coupling's doing."], "on_the_method": {"known_error": "We have no test on magnets or on bands as narrow as its electrons' and holes', whose masses depend strongly on the functional and the U, and whose real carriers often hop as small polarons."}}, "run_times": {"this_property": ["r²SCAN+U single point with band energies, 6 runs (20 atoms, 192 k-points, spin-polarised): from 7.9 min (bands at 63 k-points) to 9.8 min (bands at 320 k-points) on 16 vCPUs (AMD EPYC), summing to 53 min.", "BoltzTraP2, band interpolation and Boltzmann transport (20 atoms, 4 bands, 484 irreducible k-points): 8 s on 4 vCPUs (AMD EPYC).", "Together these used 14 vCPU-hours."]}}